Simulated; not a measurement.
{"formula": "NbI5", "space_group": "P-1", "property": "an insulator's quasiparticle gap, as photoemission measures it", "method": {"name": "G₀W₀, starting from the crystal as relaxed in r²SCAN+rVV10", "program": "dft", "settings": {"start": "HSE06"}, "as_run": ["G₀W₀ from HSE06, by the DFT code, on the structure that r²SCAN+rVV10 relaxed in the DFT code, with the screening's full dependence on frequency and without spin–orbit coupling or phonons."], "by_quantity": ["band gap, least direct gap: G₀W₀ from HSE06"], "in_general": "One step of many-body perturbation theory corrects a starting functional's band edges for screened exchange and correlation. Excitons, phonons and spin–orbit coupling, which usually lower absorption edges, are left out. Started from r²SCAN it averaged 0.1 eV above 24 simple solids' measured gaps, and started from HSE06 0.3, scattering by 0.2. From r²SCAN, shallow filled d levels left gaps too narrow, by 1.4 eV in CuCl and 0.5 in ZnO, probably partly because our basis is incomplete. The DFT code calculates the quasiparticle levels. Our own scripts extrapolate them in plane waves and k-points, interpolate the corrections onto the crystal's denser bands, and for heavy atoms may estimate spin–orbit coupling from its effect in r²SCAN."}, "notes": ["G₀W₀ from HSE06, by the DFT code, on the structure that r²SCAN+rVV10 relaxed in the DFT code, with the screening's full dependence on frequency and without spin–orbit coupling or phonons."], "caution": "Some of these results are doubtful; see the notes after them.", "structure": {"cell": {"a": 7.031, "b": 7.623, "c": 10.353, "alpha": 108.98, "beta": 90.95, "gamma": 116.28}, "sites": [["Nb", "2i", 0.1069, 0.2231, 0.2236], ["I", "2i", 0.0759, 0.8129, 0.558], ["I", "2i", 0.1272, 0.6113, 0.85], ["I", "2i", 0.2479, 0.1897, 0.9542], ["I", "2i", 0.3167, 0.0052, 0.2507], ["I", "2i", 0.4606, 0.592, 0.3369]], "relaxed_in": "r²SCAN+rVV10", "starting_structure": "a measured one from the Crystallography Open Database"}, "values": {"band_gap_by_G₀W₀_from_HSE06_in_eV": 1.66, "least_direct_gap_by_G₀W₀_from_HSE06_in_eV": 1.77, "excess_of_the_least_direct_gap_over_the_band_gap_by_G₀W₀_from_HSE06_in_eV": 0.11}, "notes_on_the_results": {"notes": ["Band gap by G₀W₀: 1.66 eV, indirect, from Γ to a point near k = (0.33, 0.14, −0.34). The least direct gap is 1.77 eV, at Γ. Here k is in the reciprocal axes of the conventional cell.", "In HSE06, G₀W₀'s two edge states lie 1.30 eV apart. With bare exact exchange in place of HSE06's exchange and correlation they would lie 7.5 eV apart, so screening takes back 5.9 eV. The quasiparticles' weights Z are 0.74 at the top and 0.72 at the bottom.", "Convergence: 12 k-points, with the screening and the empty bands cut off at 100 eV, give an unconverged 1.69 eV. Extrapolating the mesh, from 4 and 12 points, changes that by 0.00 eV. Extrapolating the basis, by runs with harder PAW files and cutoffs of up to 260 eV on a coarser mesh, from r²SCAN, and by a remainder that is fitted to higher cutoffs in small cells, changes it by −0.04 eV. An edge lies between the mesh's points, where the correction is interpolated. The numerical error is about ±0.06 eV, mostly from the basis.", "Spin–orbit coupling narrows r²SCAN's gap by 0.28 eV."], "on_the_method": {"caveats": ["An edge lies between the mesh's points, where the correction is interpolated. The numerical error is about ±0.06 eV, mostly from the basis."], "uncertainty_of_the_calculation": {"band gap": "0.06 eV"}}}, "run_times": {"this_calculation": ["G₀W₀@HSE06 quasiparticle energies with their ground state (12 atoms, 4 k-points, 1,147 bands, 100 eV screening cutoff): 77 s on 4 vCPUs (AMD EPYC).", "G₀W₀@HSE06 quasiparticle energies with their ground state (12 atoms, 12 k-points, 1,147 bands, 100 eV screening cutoff): 87 s on 60 vCPUs (AMD EPYC).", "G₀W₀@r²SCAN quasiparticle energies with their ground state, 2 runs (12 atoms, 2 k-points): 22 s (1,147 bands, 100 eV screening cutoff) and 36 s (1,227 bands, 105 eV screening cutoff) on 4 vCPUs (AMD EPYC).", "G₀W₀@r²SCAN quasiparticle energies with their ground state (12 atoms, 2 k-points, 2,322 bands, 165 eV screening cutoff): 32 s on 16 vCPUs (AMD EPYC).", "G₀W₀@r²SCAN quasiparticle energies with their ground state (12 atoms, 2 k-points, 4,496 bands, 260 eV screening cutoff): 2.4 min on 60 vCPUs (AMD EPYC).", "r²SCAN+rVV10 single point with band energies (12 atoms, 60 k-points, bands at 6 k-points): 8 s on 16 vCPUs (AMD EPYC).", "r²SCAN single point (12 atoms, 24 k-points): 13 s on 4 vCPUs (AMD EPYC).", "r²SCAN single point (12 atoms, 90 k-points): 9 s on 16 vCPUs (AMD EPYC).", "r²SCAN single point with band energies, 4 runs (12 atoms, 60 k-points): from 9 s (bands at 15 k-points) to 19 s (bands at 190 k-points) on 16 vCPUs (AMD EPYC), summing to 49 s.", "r²SCAN+SOC single point with band energies (12 atoms, 48 k-points, with a search for the band edges over many further k-points): 31 s on 16 vCPUs (AMD EPYC).", "Together these used 4.6 vCPU-hours."]}}